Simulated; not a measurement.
{"series": "dissociative adsorption, as the site changes (reaction: SnH₄(g) → SnH₃* + H*; crystal: Si; face: (001)-2×1 with rebonded SB steps; cover of the other sites: H)", "what_changes": "the site", "about": "These values are gathered from the members' own records, and the series may have further members that aren't given here. A pair of members is compared in the methods that have both. The methods disagree on it if two put it in opposite orders, each by more than any stated margin, and it's otherwise too close to tell if one is within that margin. Signs are counted likewise. A percentage is null where the mean size is within the margin. Agreement between methods doesn't show that they're right.", "quantities": [{"quantity": "the largest rise on the whole way from the reactants to the products, any desorption included, in eV", "methods_and_checks": [{"for": ["at the two atoms of the upper terrace's last dimer (bare Si and bare Si)"], "about": "Plane-wave PAW DFT on slabs in the DFT code, with no zero-point terms. A learned potential proposed the structures, r²SCAN+rVV10 converged them, and any other method is a single point on those. This sort of step missed our check against measurements. Against 3 measured activation energies of hydrides' and HCl's sticking on Si(001) and Ge(001), with zero-point terms added and the lowest of our mechanisms for each, r²SCAN+rVV10 was off by 0.33 eV on average (98% of their mean size), and too low in each. On the same structures the error was 0.26 eV (77%) in HSE06-D3(BJ), 0.21 eV (62%) in rev-vdW-DF2, 0.19 eV (57%) in RPBE. An apparent activation energy of sticking is only a rough measure of the saddle's energy from the gas. RPBE has no dispersion term, so can put a state that dispersion binds, as it does a large adsorbed molecule, far too high. The methods' agreement is therefore also counted without it. A value “on a cluster” is a hybrid's on the slab, corrected to the named method on a cluster that is cut from it, and so isn't independent of that hybrid's."}, {"for": ["at two neighbouring rebonded atoms at a step's foot (bare Si and bare Si)"], "about": "Plane-wave PAW DFT on slabs in the DFT code, with no zero-point terms. A learned potential proposed the structures, r²SCAN+rVV10 converged them, and any other method is a single point on those. This sort of step missed our check against measurements. Against 3 measured activation energies of hydrides' and HCl's sticking on Si(001) and Ge(001), with zero-point terms added and the lowest of our mechanisms for each, r²SCAN+rVV10 was off by 0.33 eV on average (98% of their mean size), and too low in each. On the same structures the error was 0.26 eV (77%) in HSE06-D3(BJ), 0.21 eV (62%) in rev-vdW-DF2, 0.19 eV (57%) in RPBE. An apparent activation energy of sticking is only a rough measure of the saddle's energy from the gas. RPBE has no dispersion term, so can put a state that dispersion binds, as it does a large adsorbed molecule, far too high. The methods' agreement is therefore also counted without it."}], "members": [{"member": "at the two atoms of the upper terrace's last dimer (bare Si and bare Si)", "note": "No saddle was found.", "r²SCAN+rVV10": 0.0}, {"member": "at two neighbouring rebonded atoms at a step's foot (bare Si and bare Si)", "note": "No saddle was found.", "r²SCAN+rVV10": 0.0}]}, {"quantity": "the reaction energy, in eV", "methods_and_checks": [{"for": ["at the two atoms of the upper terrace's last dimer (bare Si and bare Si)"], "about": "Plane-wave PAW DFT on slabs in the DFT code, with no zero-point terms. A learned potential proposed the structures, r²SCAN+rVV10 converged them, and any other method is a single point on those. This sort of step missed our check against measurements. Against 3 measured activation energies of hydrides' and HCl's sticking on Si(001) and Ge(001), with zero-point terms added and the lowest of our mechanisms for each, r²SCAN+rVV10 was off by 0.33 eV on average (98% of their mean size), and too low in each. On the same structures the error was 0.26 eV (77%) in HSE06-D3(BJ), 0.21 eV (62%) in rev-vdW-DF2, 0.19 eV (57%) in RPBE. An apparent activation energy of sticking is only a rough measure of the saddle's energy from the gas. RPBE has no dispersion term, so can put a state that dispersion binds, as it does a large adsorbed molecule, far too high. The methods' agreement is therefore also counted without it. A value “on a cluster” is a hybrid's on the slab, corrected to the named method on a cluster that is cut from it, and so isn't independent of that hybrid's."}, {"for": ["at two neighbouring rebonded atoms at a step's foot (bare Si and bare Si)"], "about": "Plane-wave PAW DFT on slabs in the DFT code, with no zero-point terms. A learned potential proposed the structures, r²SCAN+rVV10 converged them, and any other method is a single point on those. This sort of step missed our check against measurements. Against 3 measured activation energies of hydrides' and HCl's sticking on Si(001) and Ge(001), with zero-point terms added and the lowest of our mechanisms for each, r²SCAN+rVV10 was off by 0.33 eV on average (98% of their mean size), and too low in each. On the same structures the error was 0.26 eV (77%) in HSE06-D3(BJ), 0.21 eV (62%) in rev-vdW-DF2, 0.19 eV (57%) in RPBE. An apparent activation energy of sticking is only a rough measure of the saddle's energy from the gas. RPBE has no dispersion term, so can put a state that dispersion binds, as it does a large adsorbed molecule, far too high. The methods' agreement is therefore also counted without it."}], "members": [{"member": "at the two atoms of the upper terrace's last dimer (bare Si and bare Si)", "r²SCAN+rVV10": -2.56, "CCSD(T) on a cluster": -2.55, "HSE06-D3(BJ)": -2.67, "rev-vdW-DF2": -2.36, "RPBE": -2.06, "ωB97M-V on a cluster": -2.69}, {"member": "at two neighbouring rebonded atoms at a step's foot (bare Si and bare Si)", "r²SCAN+rVV10": -2.8, "HSE06-D3(BJ)": -2.95, "rev-vdW-DF2": -2.76, "RPBE": -2.35, "ωB97M-V": -3.14}], "agreement": {"margin": 0.03, "all methods but CCSD(T) on a cluster and RPBE and ωB97M-V on a cluster": {"on_each_member's_sign": {"agree": 2, "disagree": 0}, "on_each_pair's_order": {"agree": 1, "disagree": 0}}, "all methods": {"on_each_member's_sign": {"agree": 2, "disagree": 0}, "on_each_pair's_order": {"agree": 1, "disagree": 0}}, "HSE06-D3(BJ) against r²SCAN+rVV10": {"on_each_member's_sign": {"agree": 2, "disagree": 0}, "on_each_pair's_order": {"agree": 1, "disagree": 0}, "mean_difference": -0.13, "mean_absolute_difference_as_percent_of_the_mean_size": 4.9, "mean_absolute_difference_in_changes_between_members_as_percent_of_their_mean_size": 16.7}, "rev-vdW-DF2 against r²SCAN+rVV10": {"on_each_member's_sign": {"agree": 2, "disagree": 0}, "on_each_pair's_order": {"agree": 1, "disagree": 0}, "mean_difference": 0.12, "mean_absolute_difference_as_percent_of_the_mean_size": 4.5, "mean_absolute_difference_in_changes_between_members_as_percent_of_their_mean_size": 66.7}, "RPBE against r²SCAN+rVV10": {"on_each_member's_sign": {"agree": 2, "disagree": 0}, "on_each_pair's_order": {"agree": 1, "disagree": 0}, "mean_difference": 0.475, "mean_absolute_difference_as_percent_of_the_mean_size": 17.7, "mean_absolute_difference_in_changes_between_members_as_percent_of_their_mean_size": 20.8}}}]}